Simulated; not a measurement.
{"formula": "Sr4Te3Se", "space_group": "P2/c", "property": "surface energy and band edges", "of": {"face": "(1 0 -1)", "termination": "Sr4Te3Se, with Sr4Te3Se at 3.28 Å beneath it as cut"}, "method": {"name": "r²SCAN+rVV10 on a slab, with HSE06 for the band edges that are marked so", "program": "dft", "known_error": "In our tests on ten faces, ionisation energies were on average 0.4 eV off in HSE06 and 0.8 in r²SCAN, and up to 1.1 and 1.7 too low (MgO), and seven faces' affinities 0.3 and 0.4 eV off on average, and up to 0.9 and 1.2; the surface energy is untested."}, "notes": ["The cut breaks 7.0 Sr–Te (3.26 to 3.38 Å) and 2.3 Sr–Se (3.19 Å) bonds per nm², for the two new faces together.", "The slab is bare and stoichiometric. A learned potential (PET-OMat) chose its cut and starting positions, from which r²SCAN+rVV10 relaxed it, with its middle held. A reconstruction may have been missed.", "The remaining notes are on the crystal's structure and ground state.", "The gap in r²SCAN+rVV10 is typically 20 to 30% too narrow, by our tests.", "With spin–orbit coupling a gap in r²SCAN+rVV10 is usually too narrow, so it needn't be nearer the real one than the gap without."], "structure": {"cell": {"a": 8.043, "b": 9.288, "c": 8.033, "beta": 109.49}, "sites": [["Sr", "4g", 0.2538, 0.132, 0.0073], ["Sr", "4g", 0.2621, 0.3814, 0.4977], ["Te", "2e", 0, 0.1258, 0.25], ["Te", "2e", 0, 0.624, 0.25], ["Te", "2f", 0.5, 0.8739, 0.25], ["Se", "2f", 0.5, 0.3772, 0.25]], "relaxed_in": "r²SCAN+rVV10", "starting_structure": "a calculated one from the Alexandria database", "slab": {"atoms": 48, "thickness_A": 19.7, "surface_cell": {"a": 9.28, "b": 9.29, "gamma": 90.0}}}, "values": {"surface_energy_J_per_m2": 0.44, "ionisation_energy_eV": 4.65, "electron_affinity_eV": 2.53, "ionisation_energy_hse06_eV": 4.84, "electron_affinity_hse06_eV": 2.35, "gap_at_face_eV": 2.12, "tensile_surface_stress_averaged_over_directions_N_per_m": 0.7, "outer_atoms_move_out_from_slab_middle_A": {"Sr": -0.09, "Te": 0.1, "Se": -0.1}}, "ground_state": {"method": "r²SCAN+rVV10", "program": "dft", "energy_above_hull_meV_per_atom": 16, "magnetic_order": "none"}, "notes_on_the_results": {"notes": ["The values leave out spin–orbit coupling, which takes the crystal's gap from 2.12 to 1.88 eV, and can move both band edges."]}, "run_times": {"this_property": ["The learned potential PET-OMat, first guess at the structure, which DFT may not use (16 atoms): 10 s on 4 vCPUs (AMD EPYC).", "The learned potential PET-OMat, screening and relaxations of candidate slabs, 3 runs (at most 128 atoms): from 24 s (1 face) to 4.1 min (16 faces) on 16 vCPUs, summing to 5.3 min.", "r²SCAN+rVV10 relaxation in a fixed cell, 8 runs (4 k-points, cell with vacuum): from 18 s (48 atoms, 4 steps) to 6.8 min (96 atoms, 5 steps) on 16 vCPUs, summing to 11 min.", "r²SCAN+rVV10 single point, 10 runs (cell with vacuum): from 13 s (32 atoms, 9 k-points) to 75 s (48 atoms, 9 k-points) on 16 vCPUs, summing to 5.1 min.", "r²SCAN+rVV10 single point, 5 runs: from 26 s (16 atoms, 3×3×3 k-mesh) to 58 s (32 atoms, 4 k-points, cell with vacuum) on 4 vCPUs (Intel Xeon), summing to 3.2 min.", "r²SCAN+rVV10 single point with band energies, 4 runs (cell with vacuum): from 38 s (48 atoms, 9 k-points, bands at 20 k-points) to 14 min (96 atoms, 4 k-points, bands at 14 k-points) on 16 vCPUs, summing to 19 min.", "r²SCAN+rVV10 single point with band energies (16 atoms, 20 k-points, bands at 1 k-point): 24 s on 4 vCPUs (Intel Xeon).", "HSE06 single point with band energies (16 atoms, 20 k-points, bands at 2 k-points): 40 s on 32 vCPUs (Intel Xeon).", "HSE06 single point, 4 runs (cell with vacuum): from 33 s to 1.7 min (both of those: 32 atoms, 4 k-points) on 16 vCPUs, summing to 4.3 min.", "Together these used 13 vCPU-hours.", "These runs were for 4 cuts of its faces together."]}}